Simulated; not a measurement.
{"formula": "VW6Mo", "space_group": "Cmmm", "property": "orbital make-up of the electronic states", "method": {"name": "r²SCAN, with Löwdin's projections of the states", "program": "our DFT code", "known_error": "In our tests on 61 crystals, our DFT code and VASP agreed within 0.05 eV on a centre and 1 point on a share nine times in ten, but another choice of orbitals often changes a share by 10 to 60% of itself, and typically moves a centre by 0.1 eV, or by 0.3 for an early metal's d and 0.7 for a metal's p."}, "notes": ["Our DFT code projects the states on free atoms' orbitals, made orthogonal by Löwdin's method, and our own script averages over energy, so counts and shares are approximate.", "A shell's centre is the mean energy of the middle 80% of its filled states, over all its element's atoms, and its marks are the means around their 10% and 90% points. Its count includes its share of the bonds, so a formally empty shell has one too.", "Energies are from the Fermi level, and states are counted down to −17 eV. A shell may have gaps between its marks, so its centre is a mean and needn't be a level. Weight in a distant band can pull a mark far out, and the centre too.", "Densities of states are of both spins, and are converged to about 5%, except beside narrow peaks and in dips. Those at the Fermi level are averaged over about 0.1 eV, so beside a steep edge they take in its tail.", "The rest of the states lies in shells that aren't named, such as most elements' outer s, or in no orbital, as between the atoms. Most metals' empty p shells aren't projected on, so their neighbours' counts and shares take in part of that weight.", "These states are calculated without spin–orbit coupling, which would split W 5d."], "values": {"filled_shells": {"V 3d": {"electrons_per_atom": 3.9, "centre_eV": -1.98, "lower_mark_eV": -4.3, "upper_mark_eV": -0.7}, "W 5d": {"electrons_per_atom": 4.9, "centre_eV": -3.0, "lower_mark_eV": -5.2, "upper_mark_eV": -1.2}, "Mo 4d": {"electrons_per_atom": 5.2, "centre_eV": -3.04, "lower_mark_eV": -5.2, "upper_mark_eV": -1.2}}, "states_at_the_fermi_level_per_eV_per_atom": 0.4, "mean_states_per_eV_per_atom_in_ranges_from_the_fermi_level": {"−1.5 to 0 eV": 0.7, "−0.3 to 0 eV": 0.36, "0 to 0.3 eV": 0.47, "0 to 1.5 eV": 0.65}, "shares_at_the_fermi_level_percent": {"W 5d": 54, "V 3d": 18, "Mo 4d": 10, "the rest": 18}, "states_at_the_fermi_level_per_eV_per_atom_of_its_element": {"V 3d": 0.59, "W 5d": 0.29, "Mo 4d": 0.32}}, "structure": {"cell": {"a": 6.294, "b": 8.891, "c": 4.446}, "sites": [["V", "2a", 0, 0, 0], ["W", "4e", 0.25, 0.25, 0], ["W", "4h", 0.2476, 0, 0.5], ["W", "4j", 0, 0.2483, 0.5], ["Mo", "2b", 0.5, 0, 0]], "relaxed_in": "r²SCAN", "starting_structure": "a calculated one from the Alexandria database"}, "ground_state": {"method": "r²SCAN", "program": "our DFT code", "energy_above_hull_meV_per_atom": 6, "magnetic_order": "none"}, "notes_on_the_results": {"notes": ["Within 1.5 eV of the Fermi level the density of states, per eV and atom and averaged over about 0.1 eV, is highest (1.26) at −1.40 eV. Within 1.5 eV of the Fermi level it is lowest (0.32) at −0.30 eV."]}, "run_times": {"this_property": ["Our DFT code, r²SCAN single point with density of states (8 atoms, 392 k-points, 2,535-point k-mesh for the density of states): 26 s on 16 vCPUs (AMD EPYC)."]}}